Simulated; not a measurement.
{"formula": "Ca2Rh3O8", "space_group": "C2/m", "property": "band gap", "method": {"name": "HSE06, without phonons or spin–orbit coupling", "program": "dft", "known_error": "In our one test on a magnet of a 4d or 5d metal HSE06's gap was about 2 eV wider than the measured one, and in 44 magnetic insulators of 3d metals it missed by 0.7 eV on average."}, "notes": ["Whether the gap is direct is judged in the zone of the magnetic cell, which is twice as large as the crystal's primitive cell and folds its bands.", "An atomic sphere holds only a third to three quarters of a 4d or 5d ion's spin.", "The remaining notes are on the crystal's structure and ground state.", "r²SCAN can choose the wrong magnetic order, or give one to a crystal that really has none."], "caution": "Some of these results are doubtful; see the notes after them.", "structure": {"cell": {"a": 10.984, "b": 6.149, "c": 5.197, "beta": 110.42}, "sites": [["Ca", "4i", 0.2751, 0, 0.8369], ["Rh", "2a", 0, 0, 0], ["Rh", "4h", 0, 0.2564, 0.5], ["O", "4i", 0.0999, 0, 0.4137], ["O", "4i", 0.3992, 0, 0.5564], ["O", "8j", 0.1052, 0.2226, 0.8966]], "relaxed_in": "r²SCAN", "starting_structure": "a calculated one from the Alexandria database"}, "values": {"band_gap_eV": 1.57, "gap_type": "indirect, but nearly direct", "least_direct_gap_eV": 1.58, "sizes_of_the_largest_moments_within_atomic_spheres_μB": {"Rh": 0.55, "O": 0.27}}, "ground_state": {"method": "r²SCAN", "program": "dft", "energy_above_hull_meV_per_atom": 17, "band_gap_eV": 0.34, "magnetic_order": "antiferromagnetic"}, "notes_on_the_results": {"notes": ["HSE06 can hold up moments and open a false gap in a compound of a 4d or 5d metal that is really a metal, as many ruthenates and molybdates are.", "The remaining notes are on the crystal's structure and ground state.", "In its magnetic order, a distortion strains the crystal by up to 0.3% and shifts atoms by up to 0.01 Å, which is averaged out in the structure that is given.", "The ground state leaves out spin–orbit coupling, which is strong on Rh, and can change or remove the moments, and with them the order and any gap."]}, "run_times": {"this_property": ["HSE06 single point with band energies (26 atoms, 24 k-points, bands at 8 k-points, spin-polarised): 80 s on 16 vCPUs (AMD EPYC)."]}}